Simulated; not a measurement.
{"formula": "NpAsS", "space_group": "P2_1/m", "property": "Bader charges", "method": {"name": "r²SCAN, with Bader's analysis of the density", "program": "our DFT code", "known_error": "In our tests on over 100 crystals, our DFT code's and VASP's mean charges of an element differed by 0.01 e in the median, and by about 0.3 e at most, in perchlorates, where our DFT code's match a calculation with all the electrons."}, "notes": ["A Bader charge is not an oxidation state: in a salt it's usually smaller, and in an alloy it also counts how the atoms share the space.", "Our own script averages the atoms' charges, and gives any maximum of the density on a bond between two like atoms of a non-metal or metalloid to those atoms.", "Electrons between the atoms, as in an electride, count as an atom's unless the density has a maximum there.", "The values leave out spin–orbit coupling.", "The remaining notes are on the crystal's structure and ground state.", "A partly filled 5f shell has several states in r²SCAN, and a calculation can end in one that is up to 0.1 eV per atom above the lowest, with another gap and another ranking of the magnetic orders. In our tests, r²SCAN's volumes for metals with moments on uranium, plutonium or americium ran from 6% too small to 15% too large. An order of the 5f electrons can distort a crystal far more here than it really does: in our tests it strained a cubic one by 3.5%.", "The ground state's moments on neptunium are the spins alone, without the orbital moments that spin–orbit coupling brings. The real moments on neptunium, and their order, may be quite different, and in many such metals they vanish.", "DFT can miss strong correlation in the 5f bands of neptunium, so the real states at the Fermi level may be quite different.", "r²SCAN can give a metal moments that are too large, or that the real one lacks, and can choose the wrong order."], "caution": "The crystal's structure or ground state is in some doubt; see the notes after the results.", "values": {"mean_charges_e": {"Np": 1.76, "As": -0.52, "S": -1.25}, "mean_basin_volumes_Å3": {"Np": 19.9, "As": 22.1, "S": 23.7}}, "structure": {"cell": {"a": 3.946, "b": 3.898, "c": 8.544, "beta": 90.72}, "sites": [["Np", "2e", 0.2397, 0.25, 0.29], ["As", "2e", 0.7108, 0.25, 0.005], ["S", "2e", 0.2545, 0.25, 0.6299]], "relaxed_in": "r²SCAN", "starting_structure": "a calculated one from the Materials Project"}, "ground_state": {"method": "r²SCAN", "program": "our DFT code", "energy_above_hull_meV_per_atom": 0, "magnetic_order": "ferromagnetic", "kind_of_order_is_decided_in_this_method": false}, "notes_on_the_results": {"notes": ["The remaining notes are on the crystal's structure and ground state.", "The crystal's relaxation began in space group P4/nmm with 6 atoms in the primitive cell, and didn't keep that symmetry.", "The magnetic order is undecided, since the lowest states are too close to rank with confidence.", "Spin–orbit coupling takes the ground state's density of states at the Fermi level from 0.11 to 0.15 per eV per atom."]}, "run_times": {"this_property": ["Our DFT code, r²SCAN single point with Bader charges (12 atoms, 336 k-points, spin-polarised): 1.9 min on 16 vCPUs (AMD EPYC)."]}}